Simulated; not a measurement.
{"material": "IrO₂ on Ge(111)", "family": "metallic compounds on silicon and germanium", "design": {"semiconductor": "Ge", "face": "(111)", "contact": "IrO2"}, "name": "IrO₂ on Ge(111)", "semiconductor": "Ge", "semiconductor_face": "(111)", "contact": "IrO2", "contact_structure": "rutile type", "contact_space_group": "P4_2/mnm", "spin": "none, so any magnetic order is left out", "terminating_element": null, "segregated_element": null, "method": "Periodic cells of alternating semiconductor and contact, each with two interfaces and its own orientation of the contact, which takes the strain. The learned potential PET-MAD chose each cell's endings and arrangement. Our DFT code then relaxed all but the semiconductor's middle in r²SCAN (PAW, 480 eV). A barrier joins r²SCAN's Fermi level to the bulk's HSE06 band edges through the electrostatic potential in that middle, with spin–orbit coupling in the valence edge. It and the interface energy are means of the cell's two interfaces. The interface energy is against the bulk semiconductor and the strained contact, whose strain energy is the learned potential's, at the chemical potentials given, which are in the middle of any range that is left free, and against the pure element for any added atoms. That with no reservoir has each cell at the potentials that favour it least, of those that the two crystals allow. A relaxation has settled once its forces are under 0.12 eV/Å and the next step promises under 0.03 eV, or once they are under 0.35 eV/Å and two steps have gained under 0.03 eV.", "check_against_measurements": {"summary": "This method failed its comparison with measurements on such contacts. Against published barriers of 12 compound contacts on Si and Ge, half of them sputtered nitrides and most with one reading, it was 0.30 eV off (root mean square). The difference between two contacts was 0.36 eV off, which is worse than the 0.26 eV of predicting none, and had the right sign in only 7 of 18 pairs that differ by 0.2 eV or more. Three of the nitrides, including the worst miss, had an amorphous layer at the interface, which the calculation lacks, but it fails without them too. SiGe and interface energies are unchecked. So these values are this method's, and aren't known to be a real contact's.", "properties": {}}, "known_limit": "In the comparison with measurements, six of the seven contacts on Ge whose electron barriers were calculated under 0.35 eV measure 0.49 to 0.60 eV. So a low calculated electron barrier on Ge, or a high one for holes, is probably not a real contact's.", "notes": ["every interface is clean and at 0 K; the search lets the outer 3 to 4 Å of each crystal mix, which for a reactive metal can take up most or all of the contact, as that may be only 11 Å thick", "the search is short and can miss the lowest arrangement, and the barriers have no image lowering or band bending", "the k-mesh is shifted to leave out the zone's centre, so states at a band's very edge aren't sampled; a negative barrier means that the Fermi level lies in the band, and its size is rough", "VASP supplied the band edges' small steps from the k-mesh to the true extrema, and the spin–orbit shift"], "caution": "Some of these results are doubtful; see the notes after them.", "electron_barrier_eV": 0.44, "hole_barrier_eV": 0.22, "hse06_band_gap_eV": 0.65, "interface_energy_J_per_m2": -1.75, "interface_energy_with_no_reservoir_J_per_m2": -0.7, "values_are": "means over the cells", "cells_without_a_result": 0, "barrier_standard_error_eV": 0.14, "barrier_standard_error_is": "from the difference between a cell's two interfaces", "chemical_potentials_against_the_elements_eV": {"Ge": 0.0, "Ir": -1.42, "O": -0.71}, "cells": [{"contact_face": "(101)", "contact_strains_percent": [2.5, -3.3], "area_angstrom2": 97.6, "formula": "Ge99Ir32O83", "electron_barrier_eV": 0.22, "hole_barrier_eV": 0.43, "interface_energy_J_per_m2": -1.84, "rough_electron_barriers_at_the_semiconductors_upper_and_lower_faces_from_the_field_in_its_middle_eV": [0.36, 0.08], "k_mesh": [4, 4, 1], "largest_force_eV_per_angstrom": 0.07, "relaxation_settled": true, "thickest_mixed_layer_angstrom": 2.5, "contact_atoms": 115, "contact_atoms_over_3.6_angstrom_from_the_semiconductors": 56, "structure_from_the_learned_potential": {"lattice_angstrom": [[-2.007, 10.427, 0.0], [-8.027, -6.951, 0.0], [1.492, 7.326, 34.773]], "species": ["O", "O", "O", "O", "O", "O", "O", "O", "Ir", "Ir", "Ir", "Ir", "Ir", "Ir", "Ir", "Ir", "O", "O", "O", "O", "O", "O", "O", "O", "O", "O", "O", "O", "O", "O", "O", "O", "Ge", "Ge", "Ge", "Ge", "Ge", "Ge", "Ge", "O", "Ge", "O", "Ge", "Ge", "Ge", "Ge", "Ge", "Ge", "Ge", "Ge", "Ge", "Ge", "Ge", "Ge", "Ge", "Ge", "Ge", "Ge", "Ge", "Ge", "Ge", "Ge", "Ge", "Ge", "Ge", "Ge", "Ge", "Ge", "Ge", "Ge", "Ge", "Ge", "Ge", "Ge", "Ge", "Ge", "Ge", "Ge", "Ge", "Ge", "Ge", "Ge", "Ge", "Ge", "Ge", "Ge", "Ge", "Ge", "Ge", "Ge", "Ge", "Ge", "Ge", "Ge", "Ge", "Ge", "Ge", "Ge", "Ge", "Ge", "Ge", "Ge", "Ge", "Ge", "Ge", "Ge", "Ge", "Ge", "Ge", "Ge", "Ge", "Ge", "Ge", "Ge", "Ge", "Ge", "Ge", "Ge", "Ge", "Ge", "Ge", "Ge", "Ge", "Ge", "Ge", "O", "Ge", "Ge", "Ge", "Ge", "Ge", "Ge", "Ge", "Ge", "O", "O", "O", "O", "O", "O", "O", "O", "O", "O", "O", "O", "O", "O", "O", "O", "Ir", "Ir", "Ir", "Ir", "Ir", "Ir", "Ir", "Ir", "O", "O", "O", "O", "O", "O", "O", "O", "O", "O", "O", "O", "O", "O", "O", "O", "Ir", "Ir", "Ir", "Ir", "Ir", "Ir", "Ir", "Ir", "O", "O", "O", "O", "O", "O", "O", "O", "O", "O", "O", "O", "O", "O", "O", "O", "Ir", "Ir", "Ir", "Ir", "Ir", "Ir", "Ir", "Ir", "O", "O", "O", "O", "O", "O", "O", "O"], "cartesian_positions_angstrom": [[-2.37, -0.116, -14.304], [-3.411, 2.443, -14.316], [-7.875, 1.568, -14.307], [-7.86, 4.281, -14.296], [-6.951, -3.69, -14.258], [-6.829, -0.977, -14.253], [-3.295, 5.151, -14.265], [-4.399, 7.588, -14.252], [-4.549, 3.865, -13.528], [-1.857, 1.602, -13.496], [-9.032, 2.957, -13.502], [-6.295, 0.781, -13.491], [-5.338, -4.436, -13.481], [-3.531, -1.436, -13.453], [-8.056, -2.268, -13.445], [-2.783, 6.876, -13.435], [-5.722, 5.247, -12.713], [-5.754, 2.545, -12.692], [-4.712, -0.034, -12.619], [-2.158, 8.589, -12.605], [-1.294, 3.358, -12.595], [-9.172, -0.826, -12.55], [-0.394, 0.652, -12.548], [-4.741, -2.75, -12.527], [-6.222, -4.549, -11.72], [-3.607, 6.893, -11.667], [-2.772, 1.643, -11.612], [-3.868, 4.189, -11.628], [-2.676, -0.996, -11.576], [-8.357, 3.168, -11.62], [-7.252, -1.921, -11.539], [-6.995, 0.822, -11.551], [-0.856, -0.712, -11.361], [-6.756, 2.714, -11.167], [-2.371, 3.373, -11.136], [-4.873, 5.814, -11.111], [-3.874, 0.302, -11.059], [-8.213, -0.411, -11.042], [-5.854, -3.0, -11.024], [-7.163, -6.083, -8.984], [-0.467, -0.288, -8.899], [-8.616, -3.089, -8.826], [-5.999, 3.482, -8.811], [-3.976, 6.86, -8.817], [-2.272, 3.316, -8.704], [-4.171, 0.032, -8.57], [-8.07, 0.075, -8.579], [-5.673, -3.258, -8.561], [-7.839, 4.818, -7.895], [-2.086, 7.995, -7.792], [-6.111, 1.266, -7.798], [-2.17, 1.082, -7.798], [-4.066, 4.664, -7.779], [-3.73, -2.246, -7.766], [-7.617, -2.125, -7.707], [-8.027, -2.317, -5.325], [-2.007, 8.11, -5.325], [-6.02, 1.158, -5.325], [-8.027, 4.634, -5.325], [-2.007, 1.158, -5.325], [-4.013, 4.634, -5.325], [-4.013, -2.317, -5.325], [-6.02, -1.158, -4.506], [-8.027, 2.317, -4.506], [-4.013, 2.317, -4.506], [-6.02, 5.793, -4.506], [-8.027, -4.634, -4.506], [-2.007, 5.793, -4.506], [-2.007, -1.158, -4.506], [-6.02, -1.158, -2.048], [-8.027, 2.317, -2.048], [-4.013, 2.317, -2.048], [-6.02, 5.793, -2.048], [-8.027, -4.634, -2.048], [-2.007, 5.793, -2.048], [-2.007, -1.158, -2.048], [-4.013, 0.0, -1.229], [-6.02, 3.476, -1.229], [-2.007, 3.476, -1.229], [-4.013, 6.951, -1.229], [-6.02, -3.476, -1.229], [-8.027, 0.0, -1.229], [-2.007, 10.427, -1.229], [-4.013, 0.0, 1.229], [-6.02, 3.476, 1.229], [-2.007, 3.476, 1.229], [-4.013, 6.951, 1.229], [-6.02, -3.476, 1.229], [-8.027, 0.0, 1.229], [0.0, 0.0, 1.229], [-2.007, 1.158, 2.048], [-4.013, 4.634, 2.048], [-8.027, -2.317, 2.048], [-2.007, 8.11, 2.048], [-4.013, -2.317, 2.048], [-6.02, 1.158, 2.048], [-8.027, 4.634, 2.048], [-2.007, 1.158, 4.506], [-4.013, 4.634, 4.506], [-8.027, -2.317, 4.506], [-2.007, 8.11, 4.506], [-4.013, -2.317, 4.506], [-6.02, 1.158, 4.506], [-8.027, 4.634, 4.506], [-8.027, -4.634, 5.325], [-2.007, 5.793, 5.325], [-6.02, -1.158, 5.325], [-8.027, 2.317, 5.325], [-2.007, -1.158, 5.325], [-4.013, 2.317, 5.325], [-6.02, 5.793, 5.325], [-6.107, 5.786, 7.743], [-7.979, -4.702, 7.773], [-1.992, 5.773, 7.807], [-1.968, -1.218, 7.798], [-4.018, 2.305, 7.812], [-8.01, 2.306, 7.824], [-5.951, -1.193, 7.832], [-4.08, 6.838, 8.558], [-1.932, 3.458, 8.571], [-6.024, 3.517, 8.61], [-7.987, -0.027, 8.605], [-6.035, -3.518, 8.738], [-3.891, -0.006, 8.708], [-1.995, 10.345, 8.76], [-5.175, 1.622, 10.503], [-6.16, 3.038, 11.043], [-4.304, 6.276, 11.05], [-6.836, -5.118, 11.042], [-3.601, 0.901, 11.089], [-2.729, 9.312, 11.09], [-1.801, 3.858, 11.098], [-5.17, -2.226, 11.116], [-7.767, 0.136, 11.111], [-2.782, 5.387, 11.579], [-7.522, 1.892, 11.591], [-1.842, 0.237, 11.642], [-2.952, 2.61, 11.666], [-7.291, 4.545, 11.666], [-3.868, 7.955, 11.675], [-6.315, -0.745, 11.686], [-6.408, -3.42, 11.764], [-5.28, 6.209, 12.634], [-8.826, 0.123, 12.612], [-0.883, 4.31, 12.64], [-5.39, 3.468, 12.659], [-1.877, 9.601, 12.687], [-7.818, -5.106, 12.696], [-4.407, -1.78, 12.775], [-4.217, 0.88, 12.833], [-6.526, 4.894, 13.502], [-2.025, 5.749, 13.495], [-8.284, 1.874, 13.516], [-1.041, 0.569, 13.524], [-7.286, -3.388, 13.552], [-4.747, 7.949, 13.545], [-3.777, 2.699, 13.553], [-5.55, -0.356, 13.578], [-3.264, 4.468, 14.3], [-3.127, 7.19, 14.303], [-6.677, 1.101, 14.315], [-7.75, 3.606, 14.314], [-6.792, -1.636, 14.331], [-5.657, -4.115, 14.324], [-2.159, 1.977, 14.339], [-2.24, -0.742, 14.33], [-4.66, 2.771, 15.334], [-3.628, -2.452, 15.328], [-9.153, 1.903, 15.313], [-8.182, -3.319, 15.335], [-4.763, 0.03, 15.354], [-5.724, 5.269, 15.308], [-1.228, 6.124, 15.299], [-0.223, 0.924, 15.314], [-5.892, 1.478, 16.12], [-4.861, -3.743, 16.112], [-2.356, 7.554, 16.101], [-1.363, 2.342, 16.126], [-8.634, 3.657, 16.109], [-7.645, -1.579, 16.119], [-3.118, -0.697, 16.116], [-4.12, 4.517, 16.117], [-7.026, 2.905, 16.913], [-6.018, -2.326, 16.905], [-3.5, 8.979, 16.89], [-2.505, 3.764, 16.916], [-7.111, 0.173, 16.902], [-6.088, -5.032, 16.909], [-3.579, 6.258, 16.909], [-2.592, 1.049, 16.905], [-5.003, 4.561, 17.923], [-3.996, -0.638, 17.904], [-9.513, 3.714, 17.904], [-8.518, -1.52, 17.915], [-5.104, 1.849, 17.919], [-4.06, -3.362, 17.908], [-1.573, 7.932, 17.904], [-0.554, 2.721, 17.919], [-6.236, 3.273, 18.721], [-5.207, -1.939, 18.694], [-2.712, 9.365, 18.683], [-1.702, 4.132, 18.716], [-6.96, -4.966, 18.714], [-7.988, 0.22, 18.697], [-3.474, 1.112, 18.693], [-4.464, 6.302, 18.718], [-7.367, 4.692, 19.532], [-6.361, -0.515, 19.483], [-1.838, 0.375, 19.462], [-2.866, 5.52, 19.543], [-7.454, 1.959, 19.521], [-6.407, -3.233, 19.514], [-3.934, 8.057, 19.488], [-2.941, 2.851, 19.484]]}, "structure_relaxed_in_r2scan": {"lattice_angstrom": [[-2.007, 10.427, 0.0], [-8.027, -6.951, 0.0], [1.521, 7.341, 34.716]], "species": ["O", "O", "O", "O", "O", "O", "O", "O", "Ir", "Ir", "Ir", "Ir", "Ir", "Ir", "Ir", "Ir", "O", "O", "O", "O", "O", "O", "O", "O", "O", "O", "O", "O", "O", "O", "O", "O", "Ge", "Ge", "Ge", "Ge", "Ge", "Ge", "Ge", "O", "Ge", "O", "Ge", "Ge", "Ge", "Ge", "Ge", "Ge", "Ge", "Ge", "Ge", "Ge", "Ge", "Ge", "Ge", "Ge", "Ge", "Ge", "Ge", "Ge", "Ge", "Ge", "Ge", "Ge", "Ge", "Ge", "Ge", "Ge", "Ge", "Ge", "Ge", "Ge", "Ge", "Ge", "Ge", "Ge", "Ge", "Ge", "Ge", "Ge", "Ge", "Ge", "Ge", "Ge", "Ge", "Ge", "Ge", "Ge", "Ge", "Ge", "Ge", "Ge", "Ge", "Ge", "Ge", "Ge", "Ge", "Ge", "Ge", "Ge", "Ge", "Ge", "Ge", "Ge", "Ge", "Ge", "Ge", "Ge", "Ge", "Ge", "Ge", "Ge", "Ge", "Ge", "Ge", "Ge", "Ge", "Ge", "Ge", "Ge", "Ge", "Ge", "Ge", "Ge", "Ge", "O", "Ge", "Ge", "Ge", "Ge", "Ge", "Ge", "Ge", "Ge", "O", "O", "O", "O", "O", "O", "O", "O", "O", "O", "O", "O", "O", "O", "O", "O", "Ir", "Ir", "Ir", "Ir", "Ir", "Ir", "Ir", "Ir", "O", "O", "O", "O", "O", "O", "O", "O", "O", "O", "O", "O", "O", "O", "O", "O", "Ir", "Ir", "Ir", "Ir", "Ir", "Ir", "Ir", "Ir", "O", "O", "O", "O", "O", "O", "O", "O", "O", "O", "O", "O", "O", "O", "O", "O", "Ir", "Ir", "Ir", "Ir", "Ir", "Ir", "Ir", "Ir", "O", "O", "O", "O", "O", "O", "O", "O"], "cartesian_positions_angstrom": [[-2.393, -0.17, -14.277], [-3.44, 2.391, -14.288], [-7.904, 1.51, -14.281], [-7.901, 4.225, -14.282], [-6.988, -3.73, -14.229], [-6.855, -1.027, -14.226], [-3.351, 5.105, -14.25], [-4.436, 7.544, -14.234], [-4.588, 3.801, -13.506], [-1.887, 1.544, -13.461], [-9.06, 2.896, -13.456], [-6.325, 0.724, -13.457], [-5.385, -4.494, -13.459], [-3.554, -1.484, -13.42], [-8.089, -2.316, -13.409], [-2.845, 6.817, -13.386], [-5.764, 5.175, -12.701], [-5.777, 2.472, -12.65], [-4.734, -0.086, -12.573], [-2.171, 8.512, -12.518], [-1.318, 3.299, -12.568], [-9.23, -0.895, -12.507], [-0.414, 0.598, -12.506], [-4.773, -2.801, -12.489], [-6.278, -4.614, -11.694], [-3.702, 6.782, -11.642], [-2.783, 1.578, -11.572], [-3.899, 4.094, -11.613], [-2.693, -1.062, -11.541], [-8.381, 3.119, -11.57], [-7.294, -1.977, -11.511], [-7.034, 0.739, -11.541], [-0.872, -0.743, -11.331], [-6.788, 2.617, -11.134], [-2.391, 3.315, -11.124], [-4.966, 5.668, -11.074], [-3.879, 0.24, -11.026], [-8.257, -0.476, -11.012], [-5.895, -3.058, -11.029], [-7.131, -6.046, -8.956], [-0.423, -0.256, -8.881], [-8.591, -3.019, -8.84], [-5.929, 3.586, -8.84], [-3.9, 6.974, -8.889], [-2.23, 3.375, -8.689], [-4.161, 0.055, -8.516], [-8.038, 0.108, -8.532], [-5.629, -3.236, -8.566], [-7.8, 4.843, -7.884], [-2.056, 8.032, -7.748], [-6.074, 1.354, -7.805], [-2.136, 1.128, -7.805], [-3.989, 4.788, -7.773], [-3.669, -2.228, -7.75], [-7.572, -2.11, -7.701], [-8.027, -2.317, -5.325], [-2.007, 8.11, -5.325], [-6.02, 1.158, -5.325], [-8.027, 4.634, -5.325], [-2.007, 1.158, -5.325], [-4.013, 4.634, -5.325], [-4.013, -2.317, -5.325], [-6.02, -1.158, -4.506], [-8.027, 2.317, -4.506], [-4.013, 2.317, -4.506], [-6.02, 5.793, -4.506], [-8.027, -4.634, -4.506], [-2.007, 5.793, -4.506], [-2.007, -1.158, -4.506], [-6.02, -1.158, -2.048], [-8.027, 2.317, -2.048], [-4.013, 2.317, -2.048], [-6.02, 5.793, -2.048], [-8.027, -4.634, -2.048], [-2.007, 5.793, -2.048], [-2.007, -1.158, -2.048], [-4.013, 0.0, -1.229], [-6.02, 3.476, -1.229], [-2.007, 3.476, -1.229], [-4.013, 6.951, -1.229], [-6.02, -3.476, -1.229], [-8.027, 0.0, -1.229], [-2.007, 10.427, -1.229], [-4.013, 0.0, 1.229], [-6.02, 3.476, 1.229], [-2.007, 3.476, 1.229], [-4.013, 6.951, 1.229], [-6.02, -3.476, 1.229], [-8.027, 0.0, 1.229], [0.0, 0.0, 1.229], [-2.007, 1.158, 2.048], [-4.013, 4.634, 2.048], [-8.027, -2.317, 2.048], [-2.007, 8.11, 2.048], [-4.013, -2.317, 2.048], [-6.02, 1.158, 2.048], [-8.027, 4.634, 2.048], [-2.007, 1.158, 4.506], [-4.013, 4.634, 4.506], [-8.027, -2.317, 4.506], [-2.007, 8.11, 4.506], [-4.013, -2.317, 4.506], [-6.02, 1.158, 4.506], [-8.027, 4.634, 4.506], [-8.027, -4.634, 5.325], [-2.007, 5.793, 5.325], [-6.02, -1.158, 5.325], [-8.027, 2.317, 5.325], [-2.007, -1.158, 5.325], [-4.013, 2.317, 5.325], [-6.02, 5.793, 5.325], [-6.087, 5.808, 7.74], [-7.997, -4.645, 7.725], [-1.991, 5.819, 7.808], [-1.927, -1.136, 7.807], [-4.021, 2.31, 7.814], [-8.004, 2.355, 7.814], [-5.95, -1.199, 7.848], [-4.065, 6.906, 8.55], [-1.93, 3.496, 8.541], [-6.003, 3.534, 8.602], [-7.977, 0.008, 8.597], [-6.052, -3.551, 8.694], [-3.886, 0.005, 8.723], [-1.944, 10.465, 8.74], [-5.158, 1.648, 10.505], [-6.166, 3.049, 11.036], [-4.326, 6.278, 11.06], [-6.809, -5.104, 10.999], [-3.588, 0.908, 11.099], [-2.734, 9.256, 11.077], [-1.816, 3.879, 11.09], [-5.144, -2.191, 11.104], [-7.762, 0.151, 11.108], [-2.791, 5.399, 11.567], [-7.522, 1.908, 11.572], [-1.861, 0.21, 11.631], [-2.935, 2.615, 11.66], [-7.266, 4.568, 11.634], [-3.888, 7.942, 11.708], [-6.316, -0.732, 11.676], [-6.42, -3.392, 11.725], [-5.272, 6.188, 12.649], [-8.834, 0.125, 12.586], [-0.887, 4.314, 12.609], [-5.38, 3.479, 12.638], [-1.897, 9.578, 12.681], [-7.837, -5.101, 12.625], [-4.418, -1.79, 12.784], [-4.213, 0.871, 12.827], [-6.537, 4.885, 13.488], [-2.033, 5.745, 13.476], [-8.287, 1.873, 13.499], [-1.042, 0.557, 13.503], [-7.287, -3.395, 13.513], [-4.753, 7.937, 13.55], [-3.771, 2.692, 13.538], [-5.557, -0.363, 13.57], [-3.274, 4.464, 14.292], [-3.127, 7.181, 14.295], [-6.674, 1.101, 14.299], [-7.769, 3.603, 14.304], [-6.8, -1.648, 14.315], [-5.669, -4.126, 14.316], [-2.155, 1.973, 14.326], [-2.238, -0.754, 14.336], [-4.659, 2.759, 15.317], [-3.637, -2.468, 15.329], [-9.146, 1.886, 15.299], [-8.178, -3.337, 15.311], [-4.768, 0.016, 15.348], [-5.746, 5.245, 15.303], [-1.233, 6.104, 15.282], [-0.227, 0.912, 15.297], [-5.896, 1.462, 16.102], [-4.875, -3.764, 16.101], [-2.356, 7.532, 16.082], [-1.365, 2.326, 16.104], [-8.64, 3.64, 16.093], [-7.649, -1.601, 16.096], [-3.12, -0.718, 16.107], [-4.128, 4.5, 16.1], [-7.034, 2.882, 16.9], [-6.027, -2.35, 16.902], [-3.5, 8.954, 16.878], [-2.506, 3.746, 16.901], [-7.11, 0.149, 16.888], [-6.097, -5.057, 16.902], [-3.582, 6.234, 16.898], [-2.596, 1.028, 16.889], [-5.012, 4.542, 17.895], [-4.005, -0.664, 17.882], [-9.521, 3.694, 17.878], [-8.521, -1.542, 17.89], [-5.108, 1.832, 17.892], [-4.073, -3.391, 17.89], [-1.57, 7.907, 17.879], [-0.562, 2.702, 17.889], [-6.247, 3.249, 18.7], [-5.217, -1.972, 18.683], [-2.713, 9.335, 18.661], [-1.712, 4.103, 18.694], [-6.968, -4.987, 18.697], [-7.985, 0.189, 18.677], [-3.48, 1.083, 18.667], [-4.466, 6.277, 18.693], [-7.371, 4.674, 19.506], [-6.358, -0.55, 19.467], [-1.844, 0.343, 19.426], [-2.863, 5.5, 19.513], [-7.461, 1.925, 19.496], [-6.42, -3.258, 19.507], [-3.937, 8.023, 19.462], [-2.956, 2.82, 19.459]]}}, {"contact_face": "(101)", "contact_strains_percent": [2.5, -3.3], "area_angstrom2": 97.6, "formula": "Ge96Ir32O82", "electron_barrier_eV": 0.7, "hole_barrier_eV": -0.05, "interface_energy_J_per_m2": -1.78, "rough_electron_barriers_at_the_semiconductors_upper_and_lower_faces_from_the_field_in_its_middle_eV": [0.3, 1.1], "depth_of_the_deepest_atom_whose_bonding_differs_from_the_bulks_angstrom": 6.6, "k_mesh": [4, 4, 1], "largest_force_eV_per_angstrom": 0.092, "relaxation_settled": true, "thickest_mixed_layer_angstrom": 2.2, "contact_atoms": 114, "contact_atoms_over_3.6_angstrom_from_the_semiconductors": 58, "structure_from_the_learned_potential": {"lattice_angstrom": [[-2.007, 10.427, 0.0], [-8.027, -6.951, 0.0], [-1.345, -3.636, 34.605]], "species": ["O", "O", "O", "O", "O", "O", "O", "O", "Ir", "Ir", "Ir", "Ir", "Ir", "Ir", "Ir", "Ir", "O", "O", "O", "O", "O", "O", "O", "O", "O", "O", "O", "O", "O", "O", "O", "O", "Ge", "Ge", "Ge", "Ge", "Ge", "Ge", "Ge", "Ge", "O", "Ge", "Ge", "Ge", "Ge", "Ge", "Ge", "Ge", "Ge", "Ge", "Ge", "Ge", "Ge", "Ge", "Ge", "Ge", "Ge", "Ge", "Ge", "Ge", "Ge", "Ge", "Ge", "Ge", "Ge", "Ge", "Ge", "Ge", "Ge", "Ge", "Ge", "Ge", "Ge", "Ge", "Ge", "Ge", "Ge", "Ge", "Ge", "Ge", "Ge", "Ge", "Ge", "Ge", "Ge", "Ge", "Ge", "Ge", "Ge", "Ge", "Ge", "Ge", "Ge", "Ge", "Ge", "Ge", "Ge", "Ge", "Ge", "Ge", "Ge", "Ge", "Ge", "Ge", "Ge", "Ge", "Ge", "Ge", "Ge", "Ge", "Ge", "Ge", "Ge", "Ge", "Ge", "Ge", "Ge", "Ge", "Ge", "Ge", "Ge", "O", "Ge", "Ge", "Ge", "Ge", "Ge", "Ge", "Ge", "Ge", "O", "O", "O", "O", "O", "O", "O", "O", "O", "O", "O", "O", "O", "O", "O", "O", "Ir", "Ir", "Ir", "Ir", "Ir", "Ir", "Ir", "Ir", "O", "O", "O", "O", "O", "O", "O", "O", "O", "O", "O", "O", "O", "O", "O", "O", "Ir", "Ir", "Ir", "Ir", "Ir", "Ir", "Ir", "Ir", "O", "O", "O", "O", "O", "O", "O", "O", "O", "O", "O", "O", "O", "O", "O", "O", "Ir", "Ir", "Ir", "Ir", "Ir", "Ir", "Ir", "Ir", "O", "O", "O", "O", "O", "O", "O", "O"], "cartesian_positions_angstrom": [[-6.874, 1.476, -14.139], [-9.591, 1.78, -14.121], [-5.368, 5.844, -14.15], [-3.062, 4.4, -14.134], [-8.376, -2.853, -14.117], [-6.068, -4.31, -14.123], [-1.859, -0.222, -14.114], [-4.564, 0.049, -14.12], [-4.864, 4.13, -13.367], [-1.609, 5.426, -13.339], [-8.124, 2.792, -13.348], [-4.608, -3.277, -13.353], [-3.373, 8.496, -13.339], [-3.131, 1.098, -13.33], [-7.863, -4.558, -13.318], [-6.369, -0.222, -13.328], [-4.372, 2.428, -12.535], [-8.177, -0.497, -12.532], [-6.667, 3.844, -12.558], [-2.87, 6.77, -12.494], [-1.655, 2.139, -12.462], [-3.169, -2.206, -12.534], [-7.351, -6.288, -12.445], [-5.848, -1.947, -12.45], [-5.055, -4.052, -11.502], [-8.571, 2.05, -11.479], [-6.291, 0.609, -11.472], [-4.795, 4.971, -11.479], [-3.576, 0.421, -11.462], [-1.298, -1.103, -11.441], [-7.788, -3.701, -11.418], [-2.08, 4.773, -11.411], [-3.434, 6.006, -10.925], [-3.173, -1.262, -10.887], [-1.548, 3.106, -10.917], [-6.263, -2.831, -10.885], [-9.838, 3.24, -10.902], [-6.596, 4.649, -10.874], [-8.064, 0.338, -10.84], [-4.92, 1.714, -10.821], [-3.666, 3.748, -8.71], [-3.91, 7.006, -8.542], [-3.731, -1.721, -7.885], [-1.989, 3.088, -8.445], [-6.04, -2.851, -8.372], [-9.658, 3.362, -8.381], [-7.612, 4.952, -7.813], [-9.622, 0.756, -7.79], [-2.014, 0.65, -7.772], [-8.363, -1.919, -7.757], [-4.742, 4.815, -7.689], [-8.027, -2.317, -5.325], [-2.007, 8.11, -5.325], [-6.02, 1.158, -5.325], [-8.027, 4.634, -5.325], [-2.007, 1.158, -5.325], [-4.013, 4.634, -5.325], [-4.013, -2.317, -5.325], [-6.02, -1.158, -4.506], [-8.027, 2.317, -4.506], [-4.013, 2.317, -4.506], [-6.02, 5.793, -4.506], [-8.027, -4.634, -4.506], [-2.007, 5.793, -4.506], [-2.007, -1.158, -4.506], [-6.02, -1.158, -2.048], [-8.027, 2.317, -2.048], [-4.013, 2.317, -2.048], [-6.02, 5.793, -2.048], [-8.027, -4.634, -2.048], [-2.007, 5.793, -2.048], [-2.007, -1.158, -2.048], [-4.013, 0.0, -1.229], [-6.02, 3.476, -1.229], [-2.007, 3.476, -1.229], [-4.013, 6.951, -1.229], [-6.02, -3.476, -1.229], [-8.027, 0.0, -1.229], [-2.007, 10.427, -1.229], [-4.013, 0.0, 1.229], [-6.02, 3.476, 1.229], [-2.007, 3.476, 1.229], [-4.013, 6.951, 1.229], [-6.02, -3.476, 1.229], [-8.027, 0.0, 1.229], [0.0, 0.0, 1.229], [-2.007, 1.158, 2.048], [-4.013, 4.634, 2.048], [-8.027, -2.317, 2.048], [-2.007, 8.11, 2.048], [-4.013, -2.317, 2.048], [-6.02, 1.158, 2.048], [-8.027, 4.634, 2.048], [-2.007, 1.158, 4.506], [-4.013, 4.634, 4.506], [-8.027, -2.317, 4.506], [-2.007, 8.11, 4.506], [-4.013, -2.317, 4.506], [-6.02, 1.158, 4.506], [-8.027, 4.634, 4.506], [-8.027, -4.634, 5.325], [-2.007, 5.793, 5.325], [-6.02, -1.158, 5.325], [-8.027, 2.317, 5.325], [-2.007, -1.158, 5.325], [-4.013, 2.317, 5.325], [-6.02, 5.793, 5.325], [-8.092, 2.304, 7.752], [-6.073, 5.751, 7.783], [-6.048, -1.188, 7.8], [-1.99, -1.184, 7.803], [-2.003, 5.836, 7.806], [-4.099, 2.274, 7.799], [-8.102, -4.658, 7.847], [-3.997, -0.083, 8.574], [-6.118, 3.443, 8.576], [-2.132, 3.544, 8.618], [-4.091, 6.93, 8.618], [-8.019, 0.019, 8.707], [-6.047, -3.552, 8.686], [-0.04, -0.021, 8.781], [-4.998, 1.593, 10.425], [-5.978, 2.962, 10.997], [-4.457, -0.052, 11.009], [-7.611, -1.408, 11.014], [-9.239, 1.521, 11.07], [-2.784, 4.019, 11.092], [-5.93, -4.53, 11.088], [-1.044, 1.081, 11.092], [-4.514, 7.38, 11.094], [-4.586, 4.019, 11.576], [-3.818, -1.865, 11.57], [-7.682, -4.765, 11.62], [-3.065, 8.29, 11.639], [-7.335, 4.271, 11.641], [-2.315, 2.384, 11.684], [-6.127, -0.513, 11.666], [-8.844, -0.16, 11.722], [-6.554, 2.19, 12.602], [-5.026, 6.504, 12.624], [-2.697, 5.022, 12.657], [-5.773, -3.578, 12.633], [-9.231, 2.445, 12.702], [-8.064, -2.202, 12.704], [-1.483, 0.392, 12.741], [-4.196, 0.594, 12.742], [-4.513, 4.778, 13.489], [-4.273, -2.569, 13.474], [-6.046, 0.437, 13.496], [-7.778, 3.511, 13.5], [-7.566, -3.912, 13.519], [-1.256, 6.073, 13.538], [-2.77, 1.711, 13.545], [-3.002, 9.094, 13.542], [-4.03, 3.055, 14.285], [-6.321, 4.542, 14.274], [-7.849, 0.188, 14.293], [-2.516, 7.383, 14.318], [-5.538, -1.268, 14.29], [-1.328, 2.765, 14.315], [-2.81, -1.584, 14.3], [-7.034, -5.616, 14.307], [-0.932, -0.454, 15.323], [-4.45, 5.644, 15.294], [-7.47, -3.042, 15.303], [-5.97, 1.33, 15.281], [-3.256, 0.998, 15.328], [-4.756, -3.326, 15.275], [-1.752, 5.331, 15.327], [-8.256, 2.753, 15.296], [-2.745, -0.716, 16.102], [-6.256, 5.392, 16.077], [-1.246, 3.627, 16.109], [-7.765, 1.039, 16.088], [-6.009, -2.005, 16.08], [-7.505, -6.355, 16.097], [-4.511, 2.34, 16.09], [-2.997, 6.667, 16.108], [-4.556, -0.979, 16.875], [-8.061, 5.118, 16.873], [-3.054, 3.357, 16.892], [-9.569, 0.754, 16.888], [-4.246, 8.002, 16.891], [-5.759, 3.68, 16.871], [-0.736, 1.916, 16.89], [-7.264, -0.678, 16.873], [-2.672, 0.158, 17.898], [-6.187, 6.26, 17.887], [-1.173, 4.497, 17.905], [-7.694, 1.905, 17.889], [-4.993, 1.607, 17.887], [-6.49, -2.742, 17.882], [-3.485, 5.942, 17.91], [-9.994, 3.334, 17.9], [-4.48, -0.103, 18.675], [-5.983, -4.445, 18.68], [-2.98, 4.231, 18.693], [-9.495, 1.624, 18.689], [-7.742, -1.418, 18.675], [-1.214, 1.184, 18.689], [-6.24, 2.942, 18.673], [-4.733, 7.281, 18.694], [-6.29, -0.371, 19.454], [-7.786, -4.735, 19.476], [-4.789, 3.977, 19.475], [-3.273, 8.305, 19.495], [-3.977, -1.81, 19.475], [-7.49, 4.269, 19.467], [-2.477, 2.509, 19.475], [-8.999, -0.096, 19.468]]}, "structure_relaxed_in_r2scan": {"lattice_angstrom": [[-2.007, 10.427, 0.0], [-8.027, -6.951, 0.0], [-1.309, -3.646, 34.583]], "species": ["O", "O", "O", "O", "O", "O", "O", "O", "Ir", "Ir", "Ir", "Ir", "Ir", "Ir", "Ir", "Ir", "O", "O", "O", "O", "O", "O", "O", "O", "O", "O", "O", "O", "O", "O", "O", "O", "Ge", "Ge", "Ge", "Ge", "Ge", "Ge", "Ge", "Ge", "O", "Ge", "Ge", "Ge", "Ge", "Ge", "Ge", "Ge", "Ge", "Ge", "Ge", "Ge", "Ge", "Ge", "Ge", "Ge", "Ge", "Ge", "Ge", "Ge", "Ge", "Ge", "Ge", "Ge", "Ge", "Ge", "Ge", "Ge", "Ge", "Ge", "Ge", "Ge", "Ge", "Ge", "Ge", "Ge", "Ge", "Ge", "Ge", "Ge", "Ge", "Ge", "Ge", "Ge", "Ge", "Ge", "Ge", "Ge", "Ge", "Ge", "Ge", "Ge", "Ge", "Ge", "Ge", "Ge", "Ge", "Ge", "Ge", "Ge", "Ge", "Ge", "Ge", "Ge", "Ge", "Ge", "Ge", "Ge", "Ge", "Ge", "Ge", "Ge", "Ge", "Ge", "Ge", "Ge", "Ge", "Ge", "Ge", "Ge", "Ge", "O", "Ge", "Ge", "Ge", "Ge", "Ge", "Ge", "Ge", "Ge", "O", "O", "O", "O", "O", "O", "O", "O", "O", "O", "O", "O", "O", "O", "O", "O", "Ir", "Ir", "Ir", "Ir", "Ir", "Ir", "Ir", "Ir", "O", "O", "O", "O", "O", "O", "O", "O", "O", "O", "O", "O", "O", "O", "O", "O", "Ir", "Ir", "Ir", "Ir", "Ir", "Ir", "Ir", "Ir", "O", "O", "O", "O", "O", "O", "O", "O", "O", "O", "O", "O", "O", "O", "O", "O", "Ir", "Ir", "Ir", "Ir", "Ir", "Ir", "Ir", "Ir", "O", "O", "O", "O", "O", "O", "O", "O"], "cartesian_positions_angstrom": [[-6.89, 1.483, -14.138], [-9.606, 1.784, -14.111], [-5.383, 5.844, -14.148], [-3.076, 4.398, -14.125], [-8.385, -2.843, -14.114], [-6.08, -4.305, -14.121], [-1.878, -0.218, -14.113], [-4.581, 0.057, -14.122], [-4.874, 4.131, -13.357], [-1.62, 5.427, -13.328], [-8.137, 2.792, -13.339], [-4.617, -3.277, -13.35], [-3.384, 8.5, -13.33], [-3.142, 1.1, -13.329], [-7.87, -4.551, -13.311], [-6.382, -0.216, -13.328], [-4.373, 2.427, -12.507], [-8.177, -0.498, -12.515], [-6.67, 3.841, -12.547], [-2.87, 6.773, -12.48], [-1.659, 2.141, -12.46], [-3.172, -2.208, -12.53], [-7.357, -6.285, -12.442], [-5.858, -1.944, -12.455], [-5.046, -4.056, -11.51], [-8.572, 2.039, -11.482], [-6.284, 0.602, -11.473], [-4.796, 4.977, -11.482], [-3.568, 0.407, -11.475], [-1.298, -1.102, -11.438], [-7.773, -3.696, -11.415], [-2.082, 4.758, -11.418], [-3.426, 5.995, -10.905], [-3.164, -1.282, -10.879], [-1.531, 3.102, -10.916], [-6.243, -2.825, -10.885], [-9.837, 3.238, -10.9], [-6.59, 4.657, -10.866], [-8.057, 0.34, -10.83], [-4.889, 1.669, -10.815], [-3.682, 3.772, -8.731], [-3.843, 6.983, -8.46], [-3.649, -1.747, -7.85], [-2.048, 3.064, -8.444], [-5.988, -2.812, -8.349], [-9.646, 3.374, -8.364], [-7.612, 4.974, -7.801], [-9.53, 0.738, -7.769], [-2.037, 0.626, -7.762], [-8.361, -1.95, -7.758], [-4.752, 4.806, -7.676], [-8.027, -2.317, -5.325], [-2.007, 8.11, -5.325], [-6.02, 1.158, -5.325], [-8.027, 4.634, -5.325], [-2.007, 1.158, -5.325], [-4.013, 4.634, -5.325], [-4.013, -2.317, -5.325], [-6.02, -1.158, -4.506], [-8.027, 2.317, -4.506], [-4.013, 2.317, -4.506], [-6.02, 5.793, -4.506], [-8.027, -4.634, -4.506], [-2.007, 5.793, -4.506], [-2.007, -1.158, -4.506], [-6.02, -1.158, -2.048], [-8.027, 2.317, -2.048], [-4.013, 2.317, -2.048], [-6.02, 5.793, -2.048], [-8.027, -4.634, -2.048], [-2.007, 5.793, -2.048], [-2.007, -1.158, -2.048], [-4.013, 0.0, -1.229], [-6.02, 3.476, -1.229], [-2.007, 3.476, -1.229], [-4.013, 6.951, -1.229], [-6.02, -3.476, -1.229], [-8.027, 0.0, -1.229], [-2.007, 10.427, -1.229], [-4.013, 0.0, 1.229], [-6.02, 3.476, 1.229], [-2.007, 3.476, 1.229], [-4.013, 6.951, 1.229], [-6.02, -3.476, 1.229], [-8.027, 0.0, 1.229], [0.0, 0.0, 1.229], [-2.007, 1.158, 2.048], [-4.013, 4.634, 2.048], [-8.027, -2.317, 2.048], [-2.007, 8.11, 2.048], [-4.013, -2.317, 2.048], [-6.02, 1.158, 2.048], [-8.027, 4.634, 2.048], [-2.007, 1.158, 4.506], [-4.013, 4.634, 4.506], [-8.027, -2.317, 4.506], [-2.007, 8.11, 4.506], [-4.013, -2.317, 4.506], [-6.02, 1.158, 4.506], [-8.027, 4.634, 4.506], [-8.027, -4.634, 5.325], [-2.007, 5.793, 5.325], [-6.02, -1.158, 5.325], [-8.027, 2.317, 5.325], [-2.007, -1.158, 5.325], [-4.013, 2.317, 5.325], [-6.02, 5.793, 5.325], [-8.03, 2.312, 7.717], [-6.098, 5.769, 7.772], [-6.051, -1.128, 7.802], [-1.991, -1.181, 7.801], [-1.983, 5.881, 7.807], [-4.082, 2.297, 7.8], [-8.086, -4.685, 7.876], [-3.981, -0.047, 8.588], [-6.095, 3.464, 8.571], [-2.104, 3.573, 8.592], [-4.106, 6.926, 8.6], [-8.017, 0.084, 8.707], [-6.063, -3.511, 8.686], [0.015, -0.094, 8.732], [-5.112, 1.553, 10.416], [-5.988, 2.981, 11.003], [-4.484, -0.048, 11.03], [-7.598, -1.454, 11.006], [-9.285, 1.515, 11.045], [-2.785, 4.021, 11.094], [-5.928, -4.525, 11.096], [-1.056, 1.097, 11.094], [-4.53, 7.387, 11.085], [-4.584, 4.011, 11.567], [-3.824, -1.849, 11.567], [-7.677, -4.77, 11.636], [-3.078, 8.277, 11.637], [-7.348, 4.255, 11.626], [-2.32, 2.399, 11.698], [-6.134, -0.545, 11.686], [-8.854, -0.158, 11.707], [-6.565, 2.185, 12.594], [-5.042, 6.499, 12.599], [-2.696, 5.027, 12.642], [-5.768, -3.589, 12.643], [-9.237, 2.452, 12.67], [-8.071, -2.204, 12.7], [-1.487, 0.4, 12.739], [-4.196, 0.607, 12.734], [-4.516, 4.774, 13.477], [-4.266, -2.571, 13.472], [-6.043, 0.425, 13.493], [-7.777, 3.51, 13.487], [-7.566, -3.916, 13.524], [-1.252, 6.073, 13.525], [-2.767, 1.715, 13.548], [-3.004, 9.09, 13.532], [-4.035, 3.051, 14.29], [-6.321, 4.543, 14.271], [-7.842, 0.176, 14.299], [-2.513, 7.381, 14.312], [-5.528, -1.27, 14.296], [-1.324, 2.765, 14.324], [-2.802, -1.586, 14.302], [-7.029, -5.622, 14.31], [-0.925, -0.461, 15.316], [-4.442, 5.636, 15.284], [-7.463, -3.046, 15.303], [-5.964, 1.325, 15.276], [-3.248, 1.0, 15.328], [-4.746, -3.323, 15.269], [-1.74, 5.335, 15.323], [-8.252, 2.75, 15.282], [-2.734, -0.72, 16.094], [-6.244, 5.388, 16.066], [-1.237, 3.628, 16.105], [-7.757, 1.037, 16.079], [-5.998, -2.007, 16.076], [-7.495, -6.361, 16.088], [-4.503, 2.336, 16.086], [-2.988, 6.66, 16.096], [-4.538, -0.985, 16.877], [-8.045, 5.107, 16.873], [-3.038, 3.35, 16.896], [-9.555, 0.745, 16.889], [-4.228, 7.999, 16.888], [-5.74, 3.676, 16.871], [-0.718, 1.914, 16.89], [-7.244, -0.678, 16.878], [-2.662, 0.158, 17.882], [-6.177, 6.259, 17.865], [-1.163, 4.499, 17.89], [-7.686, 1.909, 17.867], [-4.984, 1.602, 17.872], [-6.482, -2.745, 17.864], [-3.479, 5.937, 17.89], [-9.988, 3.331, 17.88], [-4.464, -0.11, 18.667], [-5.969, -4.452, 18.666], [-2.966, 4.226, 18.687], [-9.482, 1.618, 18.678], [-7.725, -1.42, 18.666], [-1.199, 1.183, 18.678], [-6.225, 2.94, 18.661], [-4.719, 7.279, 18.681], [-6.266, -0.383, 19.446], [-7.767, -4.736, 19.46], [-4.769, 3.969, 19.465], [-3.254, 8.3, 19.484], [-3.96, -1.818, 19.456], [-7.47, 4.263, 19.45], [-2.458, 2.502, 19.465], [-8.978, -0.101, 19.459]]}}, {"contact_face": "(101)", "contact_strains_percent": [2.6, -3.4], "area_angstrom2": 97.6, "formula": "Ge100Ir32O81", "electron_barrier_eV": 0.38, "hole_barrier_eV": 0.27, "interface_energy_J_per_m2": -1.62, "k_mesh": [4, 2, 1], "largest_force_eV_per_angstrom": 0.033, "relaxation_settled": true, "thickest_mixed_layer_angstrom": 2.5, "contact_atoms": 113, "contact_atoms_over_3.6_angstrom_from_the_semiconductors": 53, "structure_from_the_learned_potential": {"lattice_angstrom": [[0.0, 6.951, 0.0], [-14.047, -3.476, 0.0], [-1.146, -0.915, 34.995]], "species": ["O", "O", "O", "O", "O", "O", "O", "O", "Ir", "Ir", "Ir", "Ir", "Ir", "Ir", "Ir", "Ir", "O", "O", "O", "O", "O", "O", "O", "O", "O", "O", "O", "O", "O", "O", "O", "O", "Ge", "Ge", "Ge", "Ge", "Ge", "Ge", "Ge", "Ge", "Ge", "Ge", "Ge", "Ge", "Ge", "Ge", "Ge", "Ge", "Ge", "Ge", "Ge", "Ge", "Ge", "Ge", "Ge", "Ge", "Ge", "Ge", "Ge", "Ge", "Ge", "Ge", "Ge", "Ge", "Ge", "Ge", "Ge", "Ge", "Ge", "Ge", "Ge", "Ge", "Ge", "Ge", "Ge", "Ge", "Ge", "Ge", "Ge", "Ge", "Ge", "Ge", "Ge", "Ge", "Ge", "Ge", "Ge", "Ge", "Ge", "Ge", "Ge", "Ge", "Ge", "Ge", "Ge", "Ge", "Ge", "Ge", "Ge", "Ge", "Ge", "Ge", "Ge", "Ge", "Ge", "Ge", "Ge", "Ge", "Ge", "Ge", "Ge", "Ge", "Ge", "Ge", "Ge", "Ge", "Ge", "Ge", "Ge", "Ge", "Ge", "Ge", "Ge", "Ge", "O", "Ge", "Ge", "Ge", "Ge", "Ge", "Ge", "Ge", "Ge", "O", "O", "O", "O", "O", "O", "O", "O", "O", "O", "O", "O", "O", "O", "O", "O", "Ir", "Ir", "Ir", "Ir", "Ir", "Ir", "Ir", "Ir", "O", "O", "O", "O", "O", "O", "O", "O", "O", "O", "O", "O", "O", "O", "O", "O", "Ir", "Ir", "Ir", "Ir", "Ir", "Ir", "Ir", "Ir", "O", "O", "O", "O", "O", "O", "O", "O", "O", "O", "O", "O", "O", "O", "O", "O", "Ir", "Ir", "Ir", "Ir", "Ir", "Ir", "Ir", "Ir", "O", "O", "O", "O", "O", "O", "O", "O"], "cartesian_positions_angstrom": [[-9.002, 4.583, -14.409], [-12.518, 2.031, -14.429], [-1.985, 2.915, -14.424], [-5.487, 0.262, -14.42], [-0.595, 0.471, -14.388], [-11.163, -0.433, -14.378], [-7.609, 2.142, -14.371], [-4.132, 4.795, -14.378], [-12.863, 0.32, -13.606], [-9.384, -0.611, -13.56], [-2.339, 4.668, -13.578], [-9.299, 2.86, -13.569], [-2.298, 1.213, -13.58], [-5.821, 5.508, -13.576], [-12.854, -3.156, -13.583], [-5.8, 2.008, -13.568], [-0.518, 4.54, -12.786], [-7.561, -0.767, -12.714], [-11.015, 3.578, -12.679], [-2.675, -0.503, -12.687], [-3.985, 1.917, -12.731], [-9.69, 1.145, -12.688], [-6.115, 3.776, -12.664], [-13.193, -1.391, -12.714], [-12.336, 1.028, -11.789], [-13.694, 3.437, -11.8], [-3.188, 4.34, -11.711], [-1.75, 1.876, -11.73], [-10.189, -0.995, -11.657], [-5.339, -0.796, -11.645], [-6.632, 1.62, -11.666], [-8.69, 3.552, -11.673], [-10.665, 0.787, -11.054], [-7.011, -0.076, -11.129], [-10.34, 4.23, -11.105], [-14.004, 1.745, -11.124], [-6.951, 3.352, -11.108], [-3.571, 6.072, -11.124], [-3.35, 2.604, -11.022], [-14.055, -1.796, -11.048], [-12.057, 0.005, -8.734], [-7.983, 0.044, -8.703], [-14.05, 3.443, -8.68], [-10.07, 1.189, -7.829], [-10.162, 3.586, -8.598], [-3.897, -0.076, -8.663], [-6.079, 3.497, -8.669], [-1.98, 3.4, -8.738], [-5.959, 1.144, -7.86], [-8.071, 4.678, -7.823], [-0.006, 4.603, -7.774], [-3.966, 4.568, -7.808], [-1.955, 1.141, -7.778], [-12.14, -2.249, -7.746], [-8.027, 4.634, -5.325], [-4.013, 4.634, -5.325], [-6.02, 1.158, -5.325], [0.0, 4.634, -5.325], [-2.007, 1.158, -5.325], [-10.033, 1.158, -5.325], [-12.04, -2.317, -5.325], [-6.02, -1.158, -4.506], [-2.007, 5.793, -4.506], [-4.013, 2.317, -4.506], [-12.04, 2.317, -4.506], [0.0, 2.317, -4.506], [-8.027, 2.317, -4.506], [-10.033, -1.158, -4.506], [-6.02, -1.158, -2.048], [-2.007, 5.793, -2.048], [-4.013, 2.317, -2.048], [-12.04, 2.317, -2.048], [0.0, 2.317, -2.048], [-8.027, 2.317, -2.048], [-10.033, -1.158, -2.048], [-4.013, 0.0, -1.229], [0.0, 6.951, -1.229], [-2.007, 3.476, -1.229], [-10.033, 3.476, -1.229], [-12.04, 0.0, -1.229], [-6.02, 3.476, -1.229], [-8.027, 0.0, -1.229], [-4.013, 0.0, 1.229], [0.0, 6.951, 1.229], [-2.007, 3.476, 1.229], [-10.033, 3.476, 1.229], [-12.04, 0.0, 1.229], [-6.02, 3.476, 1.229], [-8.027, 0.0, 1.229], [-2.007, 1.158, 2.048], [-12.04, -2.317, 2.048], [0.0, 4.634, 2.048], [-8.027, 4.634, 2.048], [-10.033, 1.158, 2.048], [-4.013, 4.634, 2.048], [-6.02, 1.158, 2.048], [-2.007, 1.158, 4.506], [-12.04, -2.317, 4.506], [0.0, 4.634, 4.506], [-8.027, 4.634, 4.506], [-10.033, 1.158, 4.506], [-4.013, 4.634, 4.506], [-6.02, 1.158, 4.506], [0.0, 2.317, 5.325], [-10.033, -1.158, 5.325], [-12.04, 2.317, 5.325], [-6.02, -1.158, 5.325], [-8.027, 2.317, 5.325], [-2.007, 5.793, 5.325], [-4.013, 2.317, 5.325], [-3.953, 2.096, 7.768], [-0.061, 2.234, 7.776], [-5.79, -1.286, 7.796], [-10.369, -1.039, 7.786], [-1.89, 5.719, 7.778], [-8.011, 2.527, 7.818], [-12.034, 2.334, 7.827], [-2.042, 3.344, 8.587], [-5.837, 3.354, 8.604], [-10.015, 3.658, 8.668], [-8.593, 0.344, 8.705], [-3.854, -0.153, 8.762], [-14.0, 3.453, 8.806], [-12.296, 0.046, 8.817], [-7.293, -0.878, 8.739], [-12.866, -1.891, 11.093], [-2.161, 2.679, 11.102], [-12.866, 1.655, 11.106], [-5.655, -0.184, 11.119], [-2.316, 6.134, 11.136], [-9.332, 4.2, 11.123], [-5.952, 3.338, 11.138], [-9.424, 0.708, 11.148], [-7.58, 4.075, 11.666], [-11.033, 1.469, 11.676], [-9.693, -1.008, 11.673], [-6.146, 1.641, 11.689], [-0.475, 2.362, 11.716], [-2.598, 4.361, 11.741], [-3.968, -0.231, 11.863], [-13.064, 3.39, 11.864], [-3.11, 2.185, 12.663], [-5.282, 4.084, 12.672], [-10.179, 3.838, 12.691], [-8.781, 1.415, 12.702], [-6.625, -0.479, 12.731], [-13.65, 1.265, 12.748], [-12.306, -1.165, 12.757], [-1.728, -0.258, 12.824], [-3.436, 3.945, 13.574], [-6.943, 1.284, 13.581], [-10.494, -1.334, 13.594], [-7.007, 4.76, 13.593], [-10.501, 2.117, 13.594], [-14.002, -0.458, 13.615], [-3.431, 0.465, 13.641], [-13.959, 3.034, 13.641], [-5.152, 1.177, 14.397], [-7.328, 3.038, 14.417], [-1.66, 3.765, 14.404], [-8.696, -1.482, 14.401], [-12.176, 2.851, 14.426], [-3.786, 5.696, 14.448], [-10.82, 0.415, 14.439], [-0.26, 1.313, 14.466], [-0.791, 6.141, 15.389], [-11.322, -1.701, 15.362], [-4.303, 3.546, 15.342], [-7.801, 0.906, 15.349], [-13.456, 0.225, 15.402], [-9.939, 2.804, 15.386], [-2.897, 1.146, 15.427], [-6.437, -1.522, 15.379], [-4.629, 5.301, 16.197], [-1.105, 0.956, 16.226], [-8.139, 2.667, 16.198], [-11.65, 0.064, 16.207], [-1.123, 4.43, 16.211], [-11.637, 3.536, 16.207], [-4.627, 1.839, 16.206], [-8.146, -0.806, 16.197], [-2.836, 5.154, 17.014], [-13.348, -2.686, 17.01], [-6.346, 2.539, 17.006], [-9.854, -0.087, 17.013], [-1.446, 2.72, 17.048], [-11.975, 1.829, 17.044], [-4.97, 0.116, 17.035], [-8.488, 4.432, 17.037], [-1.958, 0.589, 17.985], [-12.496, -0.295, 17.977], [-5.475, 4.918, 17.969], [-8.973, 2.291, 17.98], [-0.576, 5.102, 18.011], [-11.107, -2.738, 18.011], [-4.097, 2.501, 18.012], [-7.603, -0.141, 18.005], [-5.801, -0.271, 18.81], [-2.297, 2.356, 18.812], [-9.318, 4.056, 18.822], [-12.82, 1.473, 18.814], [-2.289, 5.831, 18.817], [-12.82, -2.008, 18.808], [-5.808, 3.21, 18.817], [-9.309, 0.577, 18.822], [-4.001, -0.4, 19.621], [-0.496, 2.19, 19.603], [-7.516, 3.917, 19.629], [-11.02, 1.294, 19.637], [-2.642, 4.118, 19.648], [-13.139, 3.237, 19.645], [-6.138, 1.489, 19.658], [-9.672, -1.138, 19.668]]}, "structure_relaxed_in_r2scan": {"lattice_angstrom": [[0.0, 6.951, 0.0], [-14.047, -3.476, 0.0], [-1.136, -0.954, 34.924]], "species": ["O", "O", "O", "O", "O", "O", "O", "O", "Ir", "Ir", "Ir", "Ir", "Ir", "Ir", "Ir", "Ir", "O", "O", "O", "O", "O", "O", "O", "O", "O", "O", "O", "O", "O", "O", "O", "O", "Ge", "Ge", "Ge", "Ge", "Ge", "Ge", "Ge", "Ge", "Ge", "Ge", "Ge", "Ge", "Ge", "Ge", "Ge", "Ge", "Ge", "Ge", "Ge", "Ge", "Ge", "Ge", "Ge", "Ge", "Ge", "Ge", "Ge", "Ge", "Ge", "Ge", "Ge", "Ge", "Ge", "Ge", "Ge", "Ge", "Ge", "Ge", "Ge", "Ge", "Ge", "Ge", "Ge", "Ge", "Ge", "Ge", "Ge", "Ge", "Ge", "Ge", "Ge", "Ge", "Ge", "Ge", "Ge", "Ge", "Ge", "Ge", "Ge", "Ge", "Ge", "Ge", "Ge", "Ge", "Ge", "Ge", "Ge", "Ge", "Ge", "Ge", "Ge", "Ge", "Ge", "Ge", "Ge", "Ge", "Ge", "Ge", "Ge", "Ge", "Ge", "Ge", "Ge", "Ge", "Ge", "Ge", "Ge", "Ge", "Ge", "Ge", "Ge", "Ge", "O", "Ge", "Ge", "Ge", "Ge", "Ge", "Ge", "Ge", "Ge", "O", "O", "O", "O", "O", "O", "O", "O", "O", "O", "O", "O", "O", "O", "O", "O", "Ir", "Ir", "Ir", "Ir", "Ir", "Ir", "Ir", "Ir", "O", "O", "O", "O", "O", "O", "O", "O", "O", "O", "O", "O", "O", "O", "O", "O", "Ir", "Ir", "Ir", "Ir", "Ir", "Ir", "Ir", "Ir", "O", "O", "O", "O", "O", "O", "O", "O", "O", "O", "O", "O", "O", "O", "O", "O", "Ir", "Ir", "Ir", "Ir", "Ir", "Ir", "Ir", "Ir", "O", "O", "O", "O", "O", "O", "O", "O"], "cartesian_positions_angstrom": [[-8.987, 4.616, -14.371], [-12.508, 2.052, -14.382], [-1.97, 2.937, -14.368], [-5.482, 0.286, -14.387], [-0.601, 0.487, -14.335], [-11.173, -0.414, -14.34], [-7.613, 2.171, -14.345], [-4.141, 4.82, -14.333], [-12.866, 0.336, -13.565], [-9.392, -0.586, -13.534], [-2.35, 4.682, -13.526], [-9.286, 2.892, -13.54], [-2.308, 1.232, -13.535], [-5.834, 5.532, -13.536], [-12.859, -3.137, -13.534], [-5.808, 2.022, -13.536], [-0.516, 4.535, -12.732], [-7.572, -0.752, -12.684], [-11.005, 3.611, -12.637], [-2.695, -0.488, -12.645], [-3.996, 1.908, -12.686], [-9.662, 1.167, -12.664], [-6.11, 3.791, -12.626], [-13.181, -1.38, -12.641], [-12.308, 1.052, -11.775], [-13.68, 3.427, -11.755], [-3.221, 4.348, -11.672], [-1.767, 1.854, -11.676], [-10.147, -0.961, -11.61], [-5.381, -0.8, -11.588], [-6.651, 1.632, -11.644], [-8.671, 3.563, -11.64], [-10.612, 0.872, -11.041], [-7.046, -0.048, -11.112], [-10.31, 4.267, -11.087], [-13.972, 1.726, -11.086], [-6.932, 3.367, -11.082], [-3.607, 6.078, -11.111], [-3.396, 2.596, -10.978], [-14.071, -1.824, -11.001], [-12.129, -0.036, -8.785], [-7.979, 0.02, -8.658], [-14.03, 3.457, -8.554], [-10.128, 1.141, -7.86], [-10.165, 3.558, -8.589], [-3.846, -0.053, -8.625], [-6.037, 3.494, -8.635], [-1.896, 3.456, -8.792], [-5.939, 1.125, -7.867], [-8.058, 4.635, -7.82], [0.019, 4.606, -7.74], [-3.897, 4.565, -7.816], [-1.924, 1.216, -7.772], [-12.116, -2.233, -7.729], [-8.027, 4.634, -5.325], [-4.013, 4.634, -5.325], [-6.02, 1.158, -5.325], [0.0, 4.634, -5.325], [-2.007, 1.158, -5.325], [-10.033, 1.158, -5.325], [-12.04, -2.317, -5.325], [-6.02, -1.158, -4.506], [-2.007, 5.793, -4.506], [-4.013, 2.317, -4.506], [-12.04, 2.317, -4.506], [0.0, 2.317, -4.506], [-8.027, 2.317, -4.506], [-10.033, -1.158, -4.506], [-6.02, -1.158, -2.048], [-2.007, 5.793, -2.048], [-4.013, 2.317, -2.048], [-12.04, 2.317, -2.048], [0.0, 2.317, -2.048], [-8.027, 2.317, -2.048], [-10.033, -1.158, -2.048], [-4.013, 0.0, -1.229], [0.0, 6.951, -1.229], [-2.007, 3.476, -1.229], [-10.033, 3.476, -1.229], [-12.04, 0.0, -1.229], [-6.02, 3.476, -1.229], [-8.027, 0.0, -1.229], [-4.013, 0.0, 1.229], [0.0, 6.951, 1.229], [-2.007, 3.476, 1.229], [-10.033, 3.476, 1.229], [-12.04, 0.0, 1.229], [-6.02, 3.476, 1.229], [-8.027, 0.0, 1.229], [-2.007, 1.158, 2.048], [-12.04, -2.317, 2.048], [0.0, 4.634, 2.048], [-8.027, 4.634, 2.048], [-10.033, 1.158, 2.048], [-4.013, 4.634, 2.048], [-6.02, 1.158, 2.048], [-2.007, 1.158, 4.506], [-12.04, -2.317, 4.506], [0.0, 4.634, 4.506], [-8.027, 4.634, 4.506], [-10.033, 1.158, 4.506], [-4.013, 4.634, 4.506], [-6.02, 1.158, 4.506], [0.0, 2.317, 5.325], [-10.033, -1.158, 5.325], [-12.04, 2.317, 5.325], [-6.02, -1.158, 5.325], [-8.027, 2.317, 5.325], [-2.007, 5.793, 5.325], [-4.013, 2.317, 5.325], [-3.954, 2.099, 7.749], [-0.062, 2.224, 7.766], [-5.774, -1.263, 7.801], [-10.386, -1.022, 7.778], [-1.876, 5.737, 7.775], [-7.999, 2.542, 7.814], [-12.068, 2.34, 7.823], [-2.048, 3.347, 8.546], [-5.82, 3.375, 8.596], [-10.023, 3.663, 8.64], [-8.588, 0.348, 8.666], [-3.832, -0.111, 8.731], [-14.006, 3.458, 8.803], [-12.316, 0.042, 8.799], [-7.316, -0.884, 8.683], [-12.899, -1.868, 11.082], [-2.19, 2.694, 11.1], [-12.871, 1.699, 11.101], [-5.684, -0.202, 11.115], [-2.309, 6.115, 11.116], [-9.354, 4.211, 11.119], [-5.978, 3.336, 11.139], [-9.422, 0.712, 11.14], [-7.603, 4.089, 11.651], [-11.027, 1.499, 11.65], [-9.707, -1.0, 11.663], [-6.165, 1.641, 11.676], [-0.494, 2.396, 11.698], [-2.654, 4.359, 11.74], [-3.975, -0.194, 11.833], [-13.058, 3.424, 11.88], [-3.082, 2.179, 12.675], [-5.298, 4.083, 12.653], [-10.192, 3.842, 12.674], [-8.787, 1.414, 12.694], [-6.639, -0.473, 12.726], [-13.652, 1.278, 12.738], [-12.317, -1.136, 12.731], [-1.737, -0.252, 12.805], [-3.452, 3.938, 13.563], [-6.95, 1.283, 13.573], [-10.508, -1.332, 13.575], [-7.028, 4.757, 13.578], [-10.508, 2.112, 13.575], [-14.017, -0.453, 13.597], [-3.44, 0.456, 13.62], [-13.971, 3.037, 13.634], [-5.159, 1.18, 14.384], [-7.354, 3.034, 14.402], [-1.67, 3.772, 14.393], [-8.706, -1.481, 14.385], [-12.18, 2.848, 14.407], [-3.824, 5.688, 14.428], [-10.841, 0.41, 14.426], [-0.291, 1.315, 14.45], [-0.796, 6.135, 15.376], [-11.322, -1.709, 15.344], [-4.295, 3.534, 15.339], [-7.791, 0.9, 15.34], [-13.476, 0.208, 15.4], [-9.956, 2.78, 15.381], [-2.92, 1.115, 15.424], [-6.456, -1.545, 15.371], [-4.639, 5.288, 16.176], [-1.119, 0.948, 16.205], [-8.145, 2.659, 16.175], [-11.661, 0.054, 16.188], [-1.132, 4.423, 16.195], [-11.644, 3.523, 16.185], [-4.632, 1.825, 16.191], [-8.154, -0.816, 16.177], [-2.835, 5.15, 16.995], [-13.35, -2.695, 16.984], [-6.34, 2.534, 16.983], [-9.853, -0.092, 16.986], [-1.461, 2.71, 17.033], [-11.988, 1.817, 17.029], [-4.985, 0.103, 17.016], [-8.501, 4.422, 17.017], [-1.947, 0.577, 17.962], [-12.485, -0.307, 17.955], [-5.462, 4.909, 17.943], [-8.958, 2.285, 17.949], [-0.586, 5.086, 17.996], [-11.118, -2.75, 17.988], [-4.1, 2.486, 17.996], [-7.607, -0.152, 17.98], [-5.797, -0.284, 18.781], [-2.293, 2.342, 18.793], [-9.317, 4.048, 18.793], [-12.819, 1.46, 18.793], [-2.29, 5.816, 18.8], [-12.824, -2.024, 18.78], [-5.805, 3.201, 18.792], [-9.307, 0.57, 18.787], [-3.988, -0.397, 19.579], [-0.486, 2.176, 19.568], [-7.502, 3.918, 19.586], [-11.007, 1.296, 19.594], [-2.638, 4.101, 19.633], [-13.142, 3.222, 19.62], [-6.133, 1.476, 19.628], [-9.678, -1.145, 19.628]]}}], "notes_on_the_results": {"notes": ["at electron barriers under 0.28 eV the Fermi level is inside r²SCAN's own conduction band, whose electrons may hold the barrier up", "at hole barriers under 0.02 eV the Fermi level is inside r²SCAN's own valence band, whose holes may hold the barrier up", "in all of its cells the two crystals have mixed, so the interface isn't abrupt: the barrier there is that of the mixed layer found, and not of the contact's own crystal and face, and the interface energy includes the heat of that reaction, as far as this thin cell and short search let it go", "the search could add or remove atoms at the chemical potentials given, as if from a reservoir, and the interface energy includes what that gained; had the two crystals been their only source, with pure elements left over, the same cells would give −0.70 J/m², or less if those elements reacted in turn"]}, "run_times": ["structure search with the learned potential PET-MAD, 7 runs (210 to 263 atoms): 958 to 1,544 s each on 16 vCPUs (AMD EPYC, Intel Xeon).", "r²SCAN relaxation in our DFT code, 3 runs (210 to 214 atoms): 326 to 615 s each on 16 vCPUs (AMD EPYC, Intel Xeon).", "r²SCAN single point in our DFT code (214 atoms): 626 s on 60 vCPUs (AMD EPYC).", "r²SCAN single point in our DFT code, 2 runs (210 to 213 atoms): 194 to 292 s each on 60 vCPUs (AMD EPYC, Intel Xeon)."]}